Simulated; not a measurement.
{"formula": "Na3OsO4(OH)2", "space_group": "P2_1/m", "property": "electronic permittivity and Born charges", "method": {"name": "HSE06 perturbation theory, with the ions held, on the structure from r²SCAN, in its magnetic order", "program": "dft", "known_error": "In our tests of HSE06 on 15 magnetic insulators, beside four in which it gave no value or didn't finish, the electronic permittivity was typically 6% from the measured one, and no crystal's mean error was much over 10%, except in two compounds of Eu, whose values were 20 and 51% too high, but no tested crystal was molecular or hydrogen-bonded or had a moment on a 4d or 5d metal."}, "notes": ["The indices and the reflectance, at normal incidence, hold well below the gap and above the vibrations, and the polarisability is by Clausius and Mossotti's relation. A single permittivity is a mean over directions, and the single index and the reflectance follow from the mean electronic permittivity. The principal indices are listed lowest first, and the birefringence is their spread.", "Tensors have x along a and y in the plane of a and b, and a Born tensor is that of the atom at its site's listed position, with a row for each direction of the field. An element's sites are numbered in the structure's order.", "The structure's stability wasn't tested in HSE06.", "The values leave out spin–orbit coupling.", "The remaining notes are on the crystal's structure and ground state.", "The magnetic orders were compared without spin–orbit coupling, which is strong on Os, and can change which is lowest.", "r²SCAN can choose the wrong magnetic order, or give one to a crystal that really has none."], "caution": "Some of these results are doubtful; see the notes after them.", "structure": {"cell": {"a": 5.72, "b": 9.213, "c": 5.906, "beta": 118.01}, "sites": [["Na", "2e", 0.0179, 0.25, 0.4799], ["Na", "4f", 0.4542, 0.0726, 0.2492], ["Os", "2e", 0.7824, 0.25, 0.8789], ["O", "2e", 0.1322, 0.25, 0.0166], ["O", "2e", 0.4634, 0.25, 0.6077], ["O", "4f", 0.1776, 0.5821, 0.3541], ["O", "4f", 0.2572, 0.6085, 0.9283], ["H", "4f", 0.0149, 0.5288, 0.2505]], "relaxed_in": "r²SCAN", "starting_structure": "a measured one from the Crystallography Open Database"}, "values": {"electronic_permittivity": 2.98, "refractive_index": 1.73, "principal_refractive_indices": [1.674, 1.731, 1.771], "birefringence": 0.097, "reflectance_below_the_gap": 0.071, "electronic_polarisability_Å3_per_formula_unit": 13.0, "electronic_permittivity_tensor": [[2.83, 0, 0.07], [0, 3.14, 0], [0.07, 0, 2.97]], "born_charges_e": [{"site": "Na1", "mean": 1.13, "tensor": [[1.17, 0, -0.2], [0, 0.87, 0], [0.04, 0, 1.36]]}, {"site": "Na2", "mean": 1.16, "tensor": [[1.15, 0.07, 0.18], [0.21, 1.16, 0.09], [-0.03, 0.11, 1.17]]}, {"site": "Os", "mean": 4.78, "tensor": [[4.59, 0, 0.35], [0, 5.11, 0], [0.32, 0, 4.63]]}, {"site": "O1", "mean": -1.47, "tensor": [[-2.48, 0, -0.9], [0, -0.79, 0], [-0.81, 0, -1.13]]}, {"site": "O2", "mean": -1.55, "tensor": [[-1.58, 0, -1.15], [0, -0.81, 0], [-1.24, 0, -2.25]]}, {"site": "O3", "mean": -1.39, "tensor": [[-1.08, -0.33, 0.33], [-0.5, -1.76, 0.25], [0.3, 0.5, -1.33]]}, {"site": "O4", "mean": -1.69, "tensor": [[-1.29, 0.42, 0.41], [0.67, -2.28, -1.07], [0.46, -0.74, -1.49]]}, {"site": "H", "mean": 0.47, "tensor": [[0.37, 0.15, 0.04], [0.37, 0.7, 0.34], [0.12, 0.23, 0.35]]}]}, "ground_state": {"method": "r²SCAN", "program": "dft", "energy_above_hull_meV_per_atom": 0, "magnetic_order": "antiferromagnetic"}, "notes_on_the_results": {"notes": ["Where the gap without exact exchange is narrow or closed, as it is here, HSE06's electronic permittivity can be far off.", "The remaining notes are on the crystal's structure and ground state.", "Without a U, the gap in r²SCAN of a compound with moments on an open d shell can be several times too narrow."]}, "run_times": {"this_property": ["HSE06 single point (48 atoms, 16 k-points, spin-polarised): 2.0 min on 16 vCPUs (Intel Xeon).", "HSE06 DFPT permittivity and Born charges with their ground state (48 atoms, 16 k-points, further k-points of its own for the field's response, spin-polarised): 9.2 min on 32 vCPUs (AMD EPYC).", "Together these used 5.5 vCPU-hours."]}}